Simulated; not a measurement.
{"formula": "GaPO4", "space_group": "P2_1", "property": "band gap under pressure", "method": {"name": "r²SCAN, from cells of slightly less and more volume with the shape and atoms relaxed, at 0 K", "program": "dft", "known_error": "In our tests of r²SCAN on nine mostly stiff crystals without moments, the gap's dE/d ln V was on average 1.0 eV from the measured one and its dE/dP 7 meV per GPa, though a soft crystal's error per GPa can be many times that."}, "notes": ["The remaining notes are on the crystal's structure and ground state.", "The gap in r²SCAN is typically 20 to 30% too narrow, by our tests."], "caution": "Some of these results are doubtful; see the notes after them.", "values": {"gap_slope_with_pressure_meV_per_GPa": null, "gap_slope_with_log_volume_eV": null, "least_direct_gap_slope_with_log_volume_eV": -0.9, "hydrostatic_bulk_modulus_GPa": 21.8}, "structure": {"cell": {"a": 4.901, "b": 8.32, "c": 5.043, "beta": 118.84}, "sites": [["Ga", "2a", 0.0583, 0, 0.3343], ["P", "2a", 0.2652, 0.6251, 0.316], ["O", "2a", 0.0722, 0.5022, 0.3836], ["O", "2a", 0.1271, 0.7916, 0.2869], ["O", "2a", 0.2591, 0.5747, 0.0204], ["O", "2a", 0.3951, 0.1273, 0.4309]], "relaxed_in": "r²SCAN", "starting_structure": "a calculated one from the Alexandria database"}, "ground_state": {"method": "r²SCAN", "program": "dft", "energy_above_hull_meV_per_atom": 22, "band_gap_eV": 5.4, "magnetic_order": "none"}, "notes_on_the_results": {"notes": ["With 2% less and more volume (steps of 0.02 in ln V), and the shape and atoms relaxed, the pressure changes by +0.46 and −0.41 GPa, which is a bulk modulus of 21.8 GPa. Each 1% of volume changes a by 0.47%, b by 0.38% and c by 0.26%, and the angles too.", "The r²SCAN gap changes by +7 meV when squeezed and by −21 meV when stretched. Those make no single slope. The squeezed side alone gives a dE/d ln V of −0.35 eV and the stretched side −1.03, and neither counts as a result.", "The least direct gap changes by +17 meV when squeezed and by −19 meV when stretched, so its dE/d ln V is −0.90 eV and its dE/dP is 41.3 meV per GPa.", "A slope of under 1 eV in the volume is within the method's error, so even its sign is unsure.", "The remaining notes are on the crystal's structure and ground state.", "The crystal lies 22 meV per atom above another structure of this formula, a measured one (COD 1518035) in space group P3_121."]}, "run_times": {"this_property": ["r²SCAN relaxation in a fixed cell, 9 runs (12 atoms, 256 k-points): from 21 s (2 steps) to 40 s (4 steps) on 16 vCPUs (Intel Xeon), summing to 4.6 min.", "r²SCAN single point with band energies, 3 runs (12 atoms, 48 k-points): from 20 s to 20 s (both of those: bands at 65 k-points) on 4 vCPUs (Intel Xeon), summing to 60 s.", "Together these used 78 vCPU-minutes."]}}